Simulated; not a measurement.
{"series": "Binding of C₂H₇NO, to give Bi(III) with n × ethanolamine, at a net charge of +3", "what_changes": "the number of ligands, n", "about": "These values are gathered from the members' own records, and the series may have further members that aren't given here. A pair of members is compared in the methods that have both. The methods disagree on it if two put it in opposite orders, each by more than any stated margin, and it's otherwise too close to tell if one is within that margin. Signs are counted likewise. A percentage is null where the mean size is within the margin. Agreement between methods doesn't show that they're right.", "quantities": [{"quantity": "log₁₀ K of binding, with 12 outer waters", "methods_and_checks": ["Single points in def2-TZVPD and SMD water, with any CCSD(T) in a local approximation (DLPNO) and near its basis limit, on B3LYP-D4's structures and vibrations of the lowest forms that a learned potential proposed, at 25 °C. Any CCSD(T) has ωB97M-V's outer waters. All methods share their arrangements, which scatter by about 6 kJ/mol a solute, so small differences between members may be chance. Against 553 binding constants that were measured, or follow from measured constants, ωB97M-V's values with 12 outer waters were 2.5 powers of ten off on average (50% of their mean size), with a mean error of +1.8. The other methods' average misses were: PBE0-D3(BJ) 3.3, r²SCAN-D4 2.9, CCSD(T) 2.5 (on 131). Between like-charged cases that differ only in the ion or the ligand, the 2741 changes were off by 67% of their measured mean size, and 92% of the 1754 of a power of ten or more had the right sign. Within one oxidation state, the 2708 changes were off by 67% of their measured mean size, and 92% of the 1736 of a power of ten or more had the right sign. The check of ωB97M-V, whose marks were 2 powers of ten, 50% and 85%, was missed."], "members": [{"member": "n = 1", "note": "[Bi(H₂O)₈]³⁺ + C₂H₇NO ⇌ [Bi(C₂H₈NO)(OH)(H₂O)₅]³⁺ + 2 H₂O.", "ωB97M-V": 5.1, "PBE0-D3(BJ)": 6.7, "r²SCAN-D4": 4.4, "CCSD(T)": 6.9}, {"member": "n = 2", "note": "[Bi(C₂H₈NO)(OH)(H₂O)₅]³⁺ + C₂H₇NO ⇌ [Bi(C₂H₆NO)(C₂H₈NO)(H₂O)₄]³⁺ + 2 H₂O.", "ωB97M-V": 6.1, "PBE0-D3(BJ)": 7.0, "r²SCAN-D4": 6.1}], "agreement": {"margin": 0.5, "all methods": {"on_each_member's_sign": {"agree": 2, "disagree": 0}, "on_each_pair's_order": {"agree": 0, "disagree": 0, "too_close_to_tell": 1}}, "PBE0-D3(BJ) against ωB97M-V": {"on_each_member's_sign": {"agree": 2, "disagree": 0}, "on_each_pair's_order": {"agree": 0, "disagree": 0, "too_close_to_tell": 1}, "mean_difference": 1.25, "mean_absolute_difference_as_percent_of_the_mean_size": 22.3, "mean_absolute_difference_in_changes_between_members_as_percent_of_their_mean_size": 70.0}, "r²SCAN-D4 against ωB97M-V": {"on_each_member's_sign": {"agree": 2, "disagree": 0}, "on_each_pair's_order": {"agree": 1, "disagree": 0}, "mean_difference": -0.35, "mean_absolute_difference_as_percent_of_the_mean_size": 6.2, "mean_absolute_difference_in_changes_between_members_as_percent_of_their_mean_size": 70.0}}}, {"quantity": "log₁₀ K of binding, with no outer waters", "methods_and_checks": ["Single points in def2-TZVPD and SMD water, with any CCSD(T) in a local approximation (DLPNO) and near its basis limit, on B3LYP-D4's structures and vibrations of the lowest forms that a learned potential proposed, at 25 °C. Each species' form was chosen by ωB97M-V, allowing for outer waters, and so needn't be its lowest without them, or in another method. Against 553 binding constants that were measured, or follow from measured constants, ωB97M-V's values with no outer waters were 9.3 powers of ten off on average (185% of their mean size), with a mean error of +9.3. The other methods' average misses were: PBE0-D3(BJ) 10.0, r²SCAN-D4 10.1, LC-ωPBE-D3(BJ) 10.4, CCSD(T) 9.1 (on 188). Between like-charged cases that differ only in the ion or the ligand, the 2741 changes were off by 121% of their measured mean size, and 93% of the 1754 of a power of ten or more had the right sign. Within one oxidation state, the 2708 changes were off by 120% of their measured mean size, and 93% of the 1736 of a power of ten or more had the right sign. The check of ωB97M-V, whose marks were 2 powers of ten, 50% and 85%, was missed."], "members": [{"member": "n = 1", "note": "[Bi(H₂O)₈]³⁺ + C₂H₇NO ⇌ [Bi(C₂H₈NO)(OH)(H₂O)₅]³⁺ + 2 H₂O.", "ωB97M-V": 6.6, "PBE0-D3(BJ)": 7.8, "r²SCAN-D4": 6.7, "LC-ωPBE-D3(BJ)": 8.3, "CCSD(T)": 8.4}, {"member": "n = 2", "note": "[Bi(C₂H₈NO)(OH)(H₂O)₅]³⁺ + C₂H₇NO ⇌ [Bi(C₂H₆NO)(C₂H₈NO)(H₂O)₄]³⁺ + 2 H₂O.", "ωB97M-V": 8.8, "PBE0-D3(BJ)": 9.8, "r²SCAN-D4": 9.0, "LC-ωPBE-D3(BJ)": 10.4}], "agreement": {"margin": 0.5, "all methods": {"on_each_member's_sign": {"agree": 2, "disagree": 0}, "on_each_pair's_order": {"agree": 1, "disagree": 0}}, "PBE0-D3(BJ) against ωB97M-V": {"on_each_member's_sign": {"agree": 2, "disagree": 0}, "on_each_pair's_order": {"agree": 1, "disagree": 0}, "mean_difference": 1.1, "mean_absolute_difference_as_percent_of_the_mean_size": 14.3, "mean_absolute_difference_in_changes_between_members_as_percent_of_their_mean_size": 9.1}, "r²SCAN-D4 against ωB97M-V": {"on_each_member's_sign": {"agree": 2, "disagree": 0}, "on_each_pair's_order": {"agree": 1, "disagree": 0}, "mean_difference": 0.15, "mean_absolute_difference_as_percent_of_the_mean_size": 1.9, "mean_absolute_difference_in_changes_between_members_as_percent_of_their_mean_size": 4.5}, "LC-ωPBE-D3(BJ) against ωB97M-V": {"on_each_member's_sign": {"agree": 2, "disagree": 0}, "on_each_pair's_order": {"agree": 1, "disagree": 0}, "mean_difference": 1.65, "mean_absolute_difference_as_percent_of_the_mean_size": 21.4, "mean_absolute_difference_in_changes_between_members_as_percent_of_their_mean_size": 4.5}}}, {"quantity": "the product's shortest bond from the centre to that ligand, in Å", "methods_and_checks": ["B3LYP-D4 in C-PCM water, with no outer waters. Each species' form was chosen by ωB97M-V, allowing for outer waters, and so needn't be its lowest without them, or in another method."], "members": [{"member": "n = 1", "note": "In [Bi(C₂H₈NO)(OH)(H₂O)₅]³⁺.", "B3LYP-D4": 2.519}, {"member": "n = 2", "note": "In [Bi(C₂H₆NO)(C₂H₈NO)(H₂O)₄]³⁺.", "B3LYP-D4": 2.174}]}]}